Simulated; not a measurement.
{"formula": "KNa3In9", "space_group": "Cmce", "property": "orbital make-up of the electronic states", "method": {"name": "r²SCAN, with Löwdin's projections of the states", "program": "our DFT code", "known_error": "In our tests on 61 crystals, our DFT code and VASP agreed within 0.05 eV on a centre and 1 point on a share nine times in ten, but another choice of orbitals often changes a share by 10 to 60% of itself, and typically moves a centre by 0.1 eV, or by 0.3 for an early metal's d and 0.7 for a metal's p."}, "notes": ["Our DFT code projects the states on free atoms' orbitals, made orthogonal by Löwdin's method, and our own script averages over energy, so counts and shares are approximate.", "A shell's centre is the mean energy of the middle 80% of its filled states, over all its element's atoms, and its marks are the means around their 10% and 90% points. Its count includes its share of the bonds, so a formally empty shell has one too.", "Energies are from the valence-band top, and states are counted down to −17 eV. A shell may have gaps between its marks, so its centre is a mean and needn't be a level. Weight in a distant band can pull a mark far out, and the centre too.", "The shares of the highest filled and the lowest empty state are means over any states that are degenerate with them. Those within 0.3 eV can differ, since a flatter band nearby can outweigh that state.", "The rest of the states lies in shells that aren't named, such as most elements' outer s, or in no orbital, as between the atoms. Most metals' empty p shells aren't projected on, so their neighbours' counts and shares take in part of that weight.", "These states are calculated without spin–orbit coupling, which would split In 5p."], "caution": "The crystal's structure or ground state is in some doubt; see the notes after the results.", "values": {"filled_shells": {"K 3p": {"electrons_per_atom": 6.0, "centre_eV": -15.33, "lower_mark_eV": -15.4, "upper_mark_eV": -15.2}, "In 5s": {"electrons_per_atom": 1.1, "centre_eV": -5.49, "lower_mark_eV": -8.2, "upper_mark_eV": -2.2}, "In 5p": {"electrons_per_atom": 2.2, "centre_eV": -2.56, "lower_mark_eV": -6.6, "upper_mark_eV": -0.6}}, "shares_within_0.3_eV_of_the_valence_band_top_percent": {"In 5p": 91, "In 5s": 5, "the rest": 3}, "shares_within_0.3_eV_of_the_conduction_band_bottom_percent": {"In 5s": 47, "In 5p": 42, "the rest": 12}, "shares_of_the_highest_filled_state_percent": {"In 5p": 95, "the rest": 5}, "shares_of_the_lowest_empty_state_percent": {"In 5s": 62, "In 5p": 28, "the rest": 10}}, "structure": {"cell": {"a": 9.986, "b": 16.602, "c": 17.562}, "sites": [["K", "8f", 0, 0.033, 0.1622], ["Na", "8e", 0.25, 0.3815, 0.25], ["Na", "16g", 0.1932, 0.2322, 0.0894], ["In", "8e", 0.25, 0.163, 0.25], ["In", "8f", 0, 0.1029, 0.6387], ["In", "8f", 0, 0.163, 0.4779], ["In", "8f", 0, 0.1741, 0.9137], ["In", "8f", 0, 0.2418, 0.7534], ["In", "16g", 0.1515, 0.0576, 0.3698], ["In", "16g", 0.2409, 0.0814, 0.9624]], "relaxed_in": "r²SCAN", "starting_structure": "a calculated one from the Materials Project"}, "ground_state": {"method": "r²SCAN", "program": "our DFT code", "energy_above_hull_meV_per_atom": 0, "magnetic_order": "none"}, "notes_on_the_results": {"notes": ["K 3p nowhere holds most of the states, so it has no band of its own.", "The remaining notes are on the crystal's structure and ground state.", "In r²SCAN, a gap as narrow as this crystal's is often half the real one, or less."]}, "run_times": {"this_property": ["Our DFT code, r²SCAN single point with density of states (52 atoms, 48 k-points, 196-point k-mesh for the density of states): 13 min on 16 vCPUs (Intel Xeon)."]}}